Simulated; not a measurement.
{"formula": "TaV2", "space_group": "Fd-3m", "property": "electric field gradients and quadrupole couplings", "method": {"name": "r²SCAN", "program": "dft", "known_error": "In our tests on 74 crystals, 83 quadrupole couplings of various elements lay typically 10% from the measured ones, and within 25% four times in five, though small ones can be far off."}, "notes": ["The gradients are for atoms at rest. Vzz is the tensor's principal value of largest size. A coupling is the size of eQVzz/h, for the isotope's tabulated quadrupole moment Q (Stone, IAEA, INDC(NDS)-0833, 2021).", "Spin–orbit coupling is left out, which can move the gradients at and beside Ta. In our tests it moved some heavy elements' by next to nothing, and Bi's in Bi₂Se₃ by over half.", "The remaining notes are on the crystal's structure and ground state.", "A real form can lie above another if it is made at high pressure or temperature. DFT can also misrank two forms, as r²SCAN puts rutile above anatase, and hcp Co above bcc."], "values": {"sites": {"Ta": {"Vzz_1e21_V_per_m2": 0.0}, "V": {"Vzz_1e21_V_per_m2": 4.35, "asymmetry": 0.0, "Vzz_axis": "along ⟨111⟩", "isotope": "51V", "quadrupole_coupling_size_MHz": 5.46, "highest_NQR_line_MHz": 1.17}}}, "structure": {"origin_choice": 2, "cell": {"a": 7.099}, "sites": [["Ta", "8a", 0.125, 0.125, 0.125], ["V", "16d", 0.5, 0.5, 0.5]], "relaxed_in": "r²SCAN", "starting_structure": "a measured one from the Crystallography Open Database"}, "ground_state": {"method": "r²SCAN", "program": "dft", "energy_above_hull_meV_per_atom": 15, "magnetic_order": "none"}, "notes_on_the_results": {"notes": ["By Löwdin's projections, V's d orbitals hold 4.04 electrons, and dxy + dx²−y² − (dxz + dyz)/2 − dz² is −0.17, with z along the axis of Vzz. These counts move charge from anions to cations, so they compare only between sites with like neighbours, and to about 0.03 electron. A positive imbalance makes Vzz more positive, but uneven p orbitals, which aren't counted, often outweigh it.", "The remaining notes are on the crystal's structure and ground state.", "The crystal lies 15 meV per atom above another structure of this formula, one built by analogy in space group P6_3/mmc."]}, "run_times": {"this_property": ["r²SCAN single point with electric field gradients, 2 runs (6 atoms): 7 s (16×16×16 k-mesh) and 11 s (13×13×13 k-mesh) on 4 vCPUs.", "r²SCAN single point (6 atoms, 1,024 k-points): 8 s on 4 vCPUs (Intel Xeon).", "Together these used 1.7 vCPU-minutes."]}}